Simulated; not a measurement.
{"formula": "Sc3PtN", "space_group": "Pnma", "property": "optical response and colour of a metal", "method": {"name": "r²SCAN", "program": "dft", "known_error": "In our tests on 21 metals, its reflectance near 633 nm missed the measured one by 4 percentage points in the median, but by 19 to 28 in copper, TiN and AuAl₂, and in an earlier test by 38 in VN."}, "notes": ["The spectrum is that of independent particles, without local fields or spin–orbit coupling. The free electrons' damping isn't calculated, but taken as 0.1 eV. The transitions between bands are smeared by 0.1 eV, and their lifetimes, which would smooth peaks and dips, are left out.", "A reflectance is a flat surface's at normal incidence, and the colour is that of its mirror reflection in daylight. They and ε are means over polarisations. The film is free-standing and has that mean ε, and the sunlight is AM1.5G. The sphere is far smaller than the wavelength, and a value for a range is a mean over photon energy. The dip is the lowest clear local minimum from 390 to 750 nm, and its place is only rough.", "The lowest plasmon is taken as the first energy at which ε₁ rises through zero with an ε₂ under 2, or under 5 if that zero is sharp. The strongest peak of energy loss can lie far higher. Over 8 eV ε₁ often grazes zero, so the plasmon can be many eV wide, and another zero could have counted. Its energy hasn't been tested against measurement."], "structure": {"cell": {"a": 6.138, "b": 8.748, "c": 6.119}, "sites": [["Sc", "4c", 0.0153, 0.25, 0.0609], ["Sc", "8d", 0.2039, 0.0304, 0.7027], ["Pt", "4c", 0.4724, 0.25, 1.0001], ["N", "4a", 0, 0, 0]], "relaxed_in": "r²SCAN", "starting_structure": "a calculated one from the Alexandria database"}, "values": {"unscreened_plasma_energy_of_free_electrons_eV": 2.13, "least_unscreened_plasma_energy_over_polarisations_eV": 1.97, "polarisation_of_plasmon_and_onset": "along a", "lowest_plasmon_eV": 12.13, "interband_onset_eV": null, "reflectance_percent": {"450 nm": 33, "550 nm": 32, "633 nm": 36, "650 nm": 37}, "permittivity_at_633_nm": {"ε1": 2.4, "ε2": 8.9}, "dip_in_reflectance": {"wavelength_nm": 580, "reflectance_percent": 31}, "interband_ε2": {"0.5 eV": 52, "0.75 eV": 22, "1 eV": 23, "1.25 eV": 18, "1.5 eV": 12, "2 eV": 8.3, "3 eV": 9.8, "5 eV": 8.5}, "colour_CIELAB": {"L*": 64, "a*": 1, "b*": -1, "C*": 1}, "sunlight_absorbed_by_an_opaque_piece_percent": 55, "daylight_through_a_10_nm_film_percent": 46, "width_of_hyperbolic_range_eV": 0.0, "absorption_of_a_small_sphere_in_water_um2_per_um3": {"400 to 700 nm": 15, "700 to 1350 nm": 9.4}, "mean_interband_ε2_from_800_to_2500_nm": 23}, "ground_state": {"method": "r²SCAN", "program": "dft", "energy_above_hull_meV_per_atom": 19, "magnetic_order": "none"}, "notes_on_the_results": {"notes": ["The free electrons' plasma energy is 2.13 eV (2.3 along a, 2.0 along b and 2.1 along c). The plasmon is given for light polarised along a, where the crystal conducts best. That polarisation's ε₁ first rises through zero at 0.83 eV, but with an ε₂ of 21 that is too damped to count as a plasmon. The lowest zero that is sharp, or has little loss, is the plasmon at 12.13 eV.", "Up to 8 eV, the mean ε₂ of the transitions between bands has a local peak of 12 at 3.7 eV. For light polarised along a, the ε₂ of the transitions between bands is already over 1 at 0.3 eV, the lowest energy that is looked at, so no onset is given. A clear window, in which it stays under 1 just above the plasmon, is looked for only where the plasmon lies under 5 eV.", "At 633 nm, by axis, ε is 2.5 + 6.7i along a, 1.7 + 10i along b and 2.9 + 9.6i along c. Depending on the polarisation, it reflects 30% along a, 40% along b and 37% along c, a contrast of 10 points.", "Between 0.5 and 5 eV, a small sphere of it in water absorbs with its most prominent peak at 2.00 eV, where its cross-section for each volume is 16 μm² per μm³ and ε is 1.9 + 10i for the polarisation that absorbs most. By 5 eV that cross-section has risen further, to 48. The sphere's plasmon needs ε₁ near −3.5 and a small ε₂.", "From 0.84 eV to 1.67 eV, ε₁ is negative for one polarisation and positive for another, and that is the widest of several such stretches. But to count as hyperbolic it has to be larger in size than ε₂ in both, and no such range is 0.05 eV wide. Within that stretch it comes nearest at 1.55 eV, where ε is −1.8 + 10i along a, 0.24 + 12i along b and 1.8 + 12i along c."]}, "run_times": {"this_property": ["r²SCAN single point with independent-particle optics (20 atoms, 200 k-points, 100-point k-mesh for the optics, 292 bands, k·p interpolation between the k-points): 71 s on 16 vCPUs (AMD EPYC)."]}}